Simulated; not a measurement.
{"formula": "Gd3VO5(OH)3", "space_group": "P2_1/m", "property": "a calculation that gave no result", "of": {"calculation": "Bader's analysis"}, "method": {"name": "Bader's analysis, for the crystal as relaxed in r²SCAN+U (U = 1 eV on V)", "program": "dft"}, "notes": ["The remaining notes are on the crystal's structure and ground state.", "In our tests on oxides, the gap in r²SCAN with a U missed measured ones by 0.5 eV on average, and was about as often too wide as too narrow.", "r²SCAN+U can choose the wrong magnetic order, or give one to a crystal that really has none."], "structure": {"cell": {"a": 5.579, "b": 10.378, "c": 6.027, "beta": 104.98}, "sites": [["Gd", "2e", 0.2289, 0.25, 0.2022], ["Gd", "4f", 0.3131, 0.0406, 0.696], ["V", "2e", 0.8122, 0.25, 0.5364], ["O", "2e", 0.4402, 0.25, 0.8979], ["O", "2e", 0.9366, 0.25, 0.8254], ["O", "4f", 0.006, 0.6257, 0.5983], ["O", "4f", 0.2704, 0.0205, 0.0663], ["O", "4f", 0.4575, 0.6308, 0.5396], ["H", "2e", 0.6176, 0.25, 0.9141], ["H", "4f", 0.1567, 0.5438, 0.0941]], "relaxed_in": "r²SCAN+U (U = 1 eV on V)", "starting_structure": "a guess, made by putting other elements into another crystal's structure, and relaxing or resizing it with learned potentials"}, "ground_state": {"method": "r²SCAN+U", "program": "dft", "energy_above_hull_meV_per_atom": 0, "magnetic_order": "antiferromagnetic"}, "notes_on_the_results": {"notes": ["The DFT code has no result, since this run didn't finish."]}, "run_times": {"this_calculation": ["r²SCAN+U single point with Bader charges, stopped by an error, 3 runs (30 atoms, 126 k-points, spin-polarised): 3.9 to 18 min each on 16 vCPUs (Intel Xeon), summing to 28 min."]}}